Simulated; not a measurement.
{"formula": "Sr2PtCu3As4", "space_group": "P-4m2", "property": "electric field gradients and quadrupole couplings", "method": {"name": "r²SCAN", "program": "dft", "known_error": "In our tests on 74 crystals, 83 quadrupole couplings of various elements lay typically 10% from the measured ones, and within 25% four times in five, though small ones can be far off."}, "notes": ["The gradients are for atoms at rest. Vzz is the tensor's principal value of largest size. A coupling is the size of eQVzz/h, for the isotope's tabulated quadrupole moment Q (Stone, IAEA, INDC(NDS)-0833, 2021). A site's number counts its element's sites in the structure's order.", "Spin–orbit coupling is left out, which can move the gradients at and beside Pt. In our tests it moved some heavy elements' by next to nothing, and Bi's in Bi₂Se₃ by over half."], "caution": "Some of these results are doubtful; see the notes after them.", "values": {"sites": {"Sr": {"Vzz_1e21_V_per_m2": 0.88, "asymmetry": 0.06, "isotope": "87Sr", "quadrupole_coupling_size_MHz": 6.5, "highest_NQR_line_MHz": 1.08}, "Pt": {"Vzz_1e21_V_per_m2": null}, "Cu1": {"Vzz_1e21_V_per_m2": 1.05, "asymmetry": 0.0, "Vzz_axis": "along c", "isotope": "63Cu", "quadrupole_coupling_size_MHz": 5.58, "highest_NQR_line_MHz": 2.79}, "Cu2": {"Vzz_1e21_V_per_m2": -0.92, "asymmetry": 0.59, "Vzz_axis": "along c (towards a neighbouring As)", "isotope": "63Cu", "quadrupole_coupling_size_MHz": 4.87, "highest_NQR_line_MHz": 2.57}, "As1": {"Vzz_1e21_V_per_m2": -18.7, "asymmetry": 0.0, "isotope": "75As", "quadrupole_coupling_size_MHz": 141, "highest_NQR_line_MHz": 70.4}, "As2": {"Vzz_1e21_V_per_m2": -16.9, "asymmetry": 0.0, "isotope": "75As", "quadrupole_coupling_size_MHz": 127, "highest_NQR_line_MHz": 63.7}, "As3": {"Vzz_1e21_V_per_m2": 4.59, "asymmetry": 0.72, "isotope": "75As", "quadrupole_coupling_size_MHz": 34.5, "highest_NQR_line_MHz": 18.7}}}, "structure": {"cell": {"a": 4.376, "c": 9.904}, "sites": [["Sr", "2g", 0, 0.5, 0.2506], ["Pt", "1a", 0, 0, 0], ["Cu", "1b", 0.5, 0.5, 0], ["Cu", "2g", 0, 0.5, 0.6206], ["As", "1c", 0.5, 0.5, 0.5], ["As", "1d", 0, 0, 0.5], ["As", "2g", 0, 0.5, 0.8681]], "relaxed_in": "r²SCAN", "starting_structure": "a calculated one from the Alexandria database"}, "ground_state": {"method": "r²SCAN", "program": "dft", "energy_above_hull_meV_per_atom": 110, "magnetic_order": "none"}, "notes_on_the_results": {"notes": ["In 10²¹ V/m², Vzz comes out as +3.37 (asymmetry 0.00) at Pt. That isn't given as a value, since it's what is left of large parts that cancel, on which our codes have disagreed.", "At Cu2, a coarser mesh of k-points changes the gradient by 8%.", "By Löwdin's projections, Cu1's d orbitals hold 9.75 electrons, and dxy + dx²−y² − (dxz + dyz)/2 − dz² is +0.02, with z along the axis of Vzz; Cu2's d orbitals hold 9.69 electrons, and dxy + dx²−y² − (dxz + dyz)/2 − dz² is −0.01, with z along the axis of Vzz. These counts move charge from anions to cations, so they compare only between sites with like neighbours, and to about 0.03 electron. A positive imbalance makes Vzz more positive, but uneven p orbitals, which aren't counted, often outweigh it.", "At Sr, As1, As2 and As3, a coarser mesh of k-points may change the gradient by up to a quarter, or by 0.04 × 10²¹ V/m² where it is small."]}, "run_times": {"this_property": ["r²SCAN single point with electric field gradients (10 atoms, 2,028 k-points): 76 s on 16 vCPUs (Intel Xeon).", "r²SCAN single point with electric field gradients (10 atoms, 968 k-points): 77 s on 4 vCPUs (Intel Xeon).", "r²SCAN single point (10 atoms, 486 k-points): 70 s on 4 vCPUs (Intel Xeon).", "Together these used 30 vCPU-minutes."]}}